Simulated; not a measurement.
{"formula": "BiCu3O2(SeO3)2Br", "space_group": "Pmmn", "property": "band gap and magnetic moments under pressure", "method": {"name": "r²SCAN+rVV10, from cells of slightly less and more volume with the shape and atoms relaxed, at 0 K", "program": "dft", "known_error": "In our tests of r²SCAN on nine mostly stiff crystals without moments, the gap's dE/d ln V was on average 1.0 eV from the measured one and its dE/dP 7 meV per GPa, though a soft crystal's error per GPa can be many times that, and those tests say nothing of a magnet's slopes."}, "notes": ["Its molecules, chains or layers are only weakly bound to one another, so the modulus, and any slope per GPa, is rough.", "The slopes leave out spin–orbit coupling, which can change them.", "The remaining notes are on the crystal's structure and ground state.", "Without a U, the gap in r²SCAN+rVV10 of a compound with moments on an open d shell can be several times too narrow.", "r²SCAN+rVV10 can choose the wrong magnetic order, or give one to a crystal that really has none."], "caution": "Some of these results are doubtful; see the notes after them.", "structure": {"origin_choice": 2, "cell": {"a": 6.318, "b": 9.654, "c": 7.22}, "sites": [["Bi", "2a", 0.25, 0.25, 0.2469], ["Cu", "2a", 0.25, 0.25, 0.7934], ["Cu", "4c", 0, 0, 0], ["Se", "4e", 0.25, 0.5562, 0.6071], ["Br", "2b", 0.25, 0.75, 0.1542], ["O", "4e", 0.25, 0.1135, 0.9907], ["O", "4e", 0.25, 0.1181, 0.5878], ["O", "8g", 0.0396, 0.5828, 0.7532]], "relaxed_in": "r²SCAN+rVV10", "starting_structure": "a measured one from the Crystallography Open Database"}, "values": {"gap_slope_with_pressure_meV_per_GPa": 13.0, "gap_slope_with_log_volume_eV": -0.88, "least_direct_gap_slope_with_log_volume_eV": -1.34, "log_moment_slope_with_log_volume": 0.07, "hydrostatic_bulk_modulus_GPa": 67.6}, "ground_state": {"method": "r²SCAN+rVV10", "program": "dft", "energy_above_hull_meV_per_atom": 0, "band_gap_eV": 0.91, "band_gap_with_spin_orbit_eV": 0.87, "magnetic_order": "ferromagnetic", "kind_of_order_is_decided_in_this_method": false}, "notes_on_the_results": {"notes": ["With 2% less and more volume (steps of 0.02 in ln V), and the shape and atoms relaxed, in the same magnetic order, the pressure changes by +1.48 and −1.22 GPa, which is a bulk modulus of 67.6 GPa. Each 1% of volume changes a by 0.26%, b by 0.21% and c by 0.53%.", "The r²SCAN+rVV10 gap changes by +17 meV when squeezed and by −18 meV when stretched, so dE/d ln V is −0.88 eV and dE/dP is 13.0 meV per GPa.", "The least direct gap changes by +27 meV when squeezed and by −27 meV when stretched, so its dE/d ln V is −1.34 eV and its dE/dP is 19.9 meV per GPa.", "The integral of the spin density's size, which is 0.21 μB per atom, changes by −0.15% when squeezed and by +0.14% when stretched, so d ln m/d ln V is 0.07. The net moment doesn't change.", "A slope of under 1 eV in the volume is within the method's error, so even its sign is unsure.", "The remaining notes are on the crystal's structure and ground state.", "The magnetic order is undecided, since the lowest states are too close to rank with confidence.", "The gap depends on the order: in r²SCAN+rVV10 and on the same k-points, another state, with opposed spins and no net moment, has a gap that is 0.09 eV wider."]}, "run_times": {"this_property": ["r²SCAN+rVV10 relaxation in a fixed cell, 8 runs (30 atoms, 90 k-points, spin-polarised): from 33 s (1 step) to 3.2 min (6 steps) on 16 vCPUs, summing to 9.8 min.", "r²SCAN+rVV10 single point with band energies, 3 runs (30 atoms, 90 k-points, bands at 53 k-points, spin-polarised): 39 to 50 s each on 16 vCPUs, summing to 2.2 min.", "Together these used 3.2 vCPU-hours."]}}